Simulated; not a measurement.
{"formula": "MnPtAl", "space_group": "P6_3/mmc", "property": "magnetic ground state among collinear orders", "method": {"name": "r²SCAN", "program": "dft", "known_error": "On metals of V to Ni other than oxides and halides in our tests, it told rightly whether a magnet has a net moment or is an antiferromagnet in 82 of 96, made strong magnets' net moments 14% too large on average, and gave moments to 13 of 22 that have no magnetic order. Its competing phases and elements may have used any of our builds. Put on one zero, their energies agreed within 0.13 meV per atom in nine of ten, but about one magnetic run in fifty ended in another state."}, "notes": ["The moments are spins alone, and a site's is that within a sphere whose radius is about 0.4 of its atom's shortest bond.", "The values with spin–orbit coupling rest on a further run, with no atom moved and the spins started along c. All the others leave it out.", "Moments that are too large can reverse the polarisation's sign, as they do in iron.", "In our tests r²SCAN made most magnetic metals' net moments too large, a few by over half. A weak moment can be several times too large, and even a large one may not be real.", "r²SCAN's large moments on Mn made several metals' volumes over 5% too large in our tests."], "caution": "Some of these results are doubtful; see the notes after them.", "values": {"magnetic_order": "ferromagnetic", "kind_of_order_is_decided_in_this_method": false, "net_moment_μB_per_formula_unit": 4.0, "magnetisation_T": 1.04, "site_moments_μB": {"Mn": 3.96, "Pt": 0.14, "Al": -0.07}, "spin_polarisation_at_fermi_level_percent": -3, "with_spin_orbit": {"sizes_of_spin_moments_μB": {"Mn": 3.95}, "net_spin_moment_μB_per_formula_unit": 3.98}, "without_it_on_the_same_k_points": {"sizes_of_spin_moments_μB": {"Mn": 3.95}, "net_spin_moment_μB_per_formula_unit": 3.98}, "list_of_orders": [{"order": "spins opposed in all of the Mn–Mn pairs at 2.75 Å, none at 4.33 Å and none at 7.49 Å", "energy_meV_per_magnetic_atom": -1.0}, {"order": "parallel spins", "energy_meV_per_magnetic_atom": 0}, {"order": "spins opposed in half of the Mn–Mn pairs at 2.75 Å, none at 4.33 Å and none at 7.49 Å", "energy_meV_per_magnetic_atom": 4.4}, {"order": "spins opposed in none of the Mn–Mn pairs at 2.75 Å, 1/3 at 4.33 Å and half at 7.49 Å", "energy_meV_per_magnetic_atom": 5.3}]}, "structure": {"cell": {"a": 4.33, "c": 5.504}, "sites": [["Mn", "2a", 0, 0, 0], ["Pt", "2c", "1/3", "2/3", 0.25], ["Al", "2d", "1/3", "2/3", 0.75]], "relaxed_in": "r²SCAN", "starting_structure": "a calculated one from the Open Quantum Materials Database"}, "measured": ["The measured magnetic order is antiferromagnetic, by neutron diffraction (Brück et al., Journal of Magnetism and Magnetic Materials, 1996).", "A real order can be non-collinear, or repeat over a longer distance than any of the few arrangements that are calculated."], "ground_state": {"method": "r²SCAN", "program": "dft", "energy_above_hull_meV_per_atom": 0}, "notes_on_the_results": {"notes": ["By their coarse meshes of k-points, the list's energies can be several meV off.", "The polarisation is averaged over about 0.1 eV, and is negative since it favours the minority spin.", "The crystal's relaxation began in space group Pnma with 12 atoms in the primitive cell, and ended within 0.03 Å of the higher symmetry of space group P6_3/mmc.", "The magnetic order is undecided, since the lowest states are too close to rank with confidence. One of them has opposed spins and no net moment, and the values are for another.", "This is the lowest state found from 13 collinear starts. The list's distances and energies, per Mn, are from rougher runs with fewer k-points, on the structure relaxed from parallel spins. With the two compared states relaxed and with the full k-points, the best other state lies 1.6 meV per Mn higher. The list leaves out further states, from +10.9 up."]}}